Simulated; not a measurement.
{"material": "amorphous Hf₀.₈Al₀.₂O₁.₉ on InP", "family": "amorphous insulators on silicon, germanium and other cubic channels", "design": {"channel": "InP", "host": "Hf", "guest": "Al", "share": 0.2, "nitrogen": 0}, "what": "one cell of amorphous Hf₀.₈Al₀.₂O₁.₉", "formula": "Al8Hf32O76", "method": "Quenched from the melt with the learned potential PET-MAD, which also gave the vibrations, and relaxed with its cell in r²SCAN (our DFT code). The gap with vibrations is from one snapshot, so its difference from the gap at rest is noisy. A gap is at Γ. It passes over one filled level for every 20 anions, and up to as many empty ones that are spread over fewer than ten atoms. The optical permittivity is from r²SCAN in VASP.", "check_against_measurements": {"summary": "This method failed its check, against internal photoemission from one group on 12 channels and photoemission from seven groups on silicon. Between channels, a change in the insulator's conduction edge over the channel's valence edge was 0.68 eV off (root mean square), where 0.5 was allowed and predicting no change gives 0.70. A change of insulator was 0.69 eV off for electrons, against 0.64, and 0.87 for holes, against 0.92. Without silica, both were about twice as far off as predicting no change. Against internal photoemission, the conduction edges of insulators other than silica lay 0.5 eV too low on silicon, on average, and 0.5 eV too high on germanium. Barriers for holes were 0.7 eV too high on average, and Al₂O₃'s and HfO₂'s on silicon 0.9 to 2.3 eV too high. Nine of the alloy channels weren't compared, SiGe among them. The channel's gap, which the barrier for electrons subtracts, is unchecked, as are the density, the permittivity and the bonds.", "properties": {}}, "caveats": ["By our own rule, a cell is partly crystallised if its cations' strongest Bragg peak is over half a perfect crystal's. Glassy ones have 0.15 to 0.4 of it, and some lie between.", "The hybrid's gaps of these glasses can miss those of real films by about 2 eV either way. Silica's is 9.9 eV against a measured 8.9 (Afanas'ev and Stesmans, 2000)."], "quench_ps": 13.8, "partly_crystallised": false, "density_g_cm3": 7.706, "optical_permittivity_zz": 3.814, "gap_ev": {"r2scan": 4.572, "hse06": 5.661, "dielectric_dependent_pbe0": 6.54, "dielectric_dependent_pbe0_with_vibrations": 6.411}, "cations": {"Al": {"anions_around": 4.0, "median_bond_angstrom": 1.783}, "Hf": {"anions_around": 6.156, "median_bond_angstrom": 2.097}}, "largest_force_left_ev_angstrom": 0.04, "structure_from_learned_potential": {"lattice_angstrom": [[11.543, 0.0, 0.0], [0.0, 11.543, 0.0], [0.0, 0.0, 11.543]], "sites_fractional": [["O", 0.6176, 0.1752, 0.3747], ["O", 0.8374, 0.0589, 0.441], ["O", 0.9571, 0.6347, 0.5778], ["O", 0.2634, 0.3309, 0.5524], ["Hf", 0.3152, 0.4878, 0.4803], ["Hf", 0.1702, 0.937, 0.5216], ["Al", 0.6304, 0.6424, 0.9143], ["Hf", 0.8222, 0.2771, 0.1111], ["O", 0.2165, 0.5628, 0.0105], ["O", 0.9041, 0.4398, 0.1598], ["O", 0.9949, 0.9082, 0.4807], ["Hf", 0.5058, 0.8924, 0.9136], ["O", 0.8452, 0.4313, 0.6891], ["O", 0.12, 0.4702, 0.217], ["Al", 0.7673, 0.152, 0.3431], ["Hf", 0.8792, 0.9093, 0.3426], ["Al", 0.696, 0.6835, 0.4464], ["O", 0.0713, 0.3265, 0.7838], ["O", 0.3103, 0.3764, 0.8276], ["Hf", 0.0743, 0.1657, 0.7361], ["O", 0.6245, 0.8835, 0.1734], ["Hf", 0.2086, 0.9821, 0.9714], ["O", 0.47, 0.7915, 0.0525], ["Hf", 0.3226, 0.2375, 0.9463], ["O", 0.0267, 0.6685, 0.3362], ["O", 0.8015, 0.9329, 0.6958], ["Hf", 0.4874, 0.5772, 0.2799], ["O", 0.6484, 0.6669, 0.295], ["O", 0.3987, 0.5781, 0.1285], ["O", 0.4622, 0.9434, 0.3784], ["O", 0.2337, 0.8119, 0.4131], ["O", 0.3446, 0.4511, 0.3066], ["O", 0.6983, 0.6491, 0.0577], ["Hf", 0.3826, 0.6167, 0.7659], ["O", 0.7597, 0.584, 0.8636], ["O", 0.385, 0.4924, 0.6448], ["O", 0.7705, 0.1665, 0.7633], ["O", 0.2898, 0.8964, 0.1151], ["O", 0.4283, 0.1965, 0.8005], ["Hf", 0.5005, 0.0813, 0.4703], ["Hf", 0.6395, 0.8396, 0.6686], ["Hf", 0.3527, 0.0371, 0.7347], ["O", 0.4248, 0.7491, 0.2854], ["Hf", 0.782, 0.0846, 0.6026], ["O", 0.9397, 0.1876, 0.6273], ["O", 0.9819, 0.4405, 0.4302], ["O", 0.8108, 0.7896, 0.4479], ["O", 0.9788, 0.5253, 0.8849], ["Hf", 0.6698, 0.0461, 0.1102], ["O", 0.1799, 0.043, 0.3692], ["Hf", 0.2758, 0.4466, 0.1349], ["Hf", 0.5016, 0.2503, 0.2298], ["Hf", 0.8258, 0.0303, 0.8766], ["O", 0.9658, 0.6577, 0.0865], ["O", 0.1258, 0.8119, 0.9702], ["O", 0.5235, 0.3441, 0.5512], ["O", 0.199, 0.5974, 0.7754], ["O", 0.8111, 0.1268, 0.0179], ["Hf", 0.8529, 0.5352, 0.0098], ["Al", 0.0338, 0.5761, 0.4628], ["O", 0.4099, 0.7302, 0.6439], ["Hf", 0.975, 0.8399, 0.0752], ["O", 0.7881, 0.3785, 0.9836], ["Hf", 0.3999, 0.3174, 0.6726], ["O", 0.8574, 0.8859, 0.9688], ["O", 0.7435, 0.2561, 0.5552], ["O", 0.3832, 0.0173, 0.9267], ["O", 0.5059, 0.5705, 0.8734], ["Hf", 0.1155, 0.0981, 0.2015], ["O", 0.0571, 0.0022, 0.0643], ["O", 0.1725, 0.1021, 0.5992], ["O", 0.4388, 0.6072, 0.444], ["Hf", 0.926, 0.8018, 0.61], ["Hf", 0.4103, 0.7874, 0.4755], ["O", 0.193, 0.3445, 0.0106], ["O", 0.2395, 0.127, 0.0869], ["Al", 0.8335, 0.2882, 0.6805], ["O", 0.1102, 0.8169, 0.6323], ["O", 0.6122, 0.7741, 0.8338], ["O", 0.6428, 0.992, 0.9455], ["O", 0.8194, 0.2897, 0.3109], ["Hf", 0.147, 0.4536, 0.874], ["Al", 0.0582, 0.6061, 0.1941], ["Hf", 0.8772, 0.5854, 0.7392], ["Al", 0.1308, 0.7837, 0.3078], ["Hf", 0.9983, 0.3561, 0.2889], ["Hf", 0.1454, 0.7662, 0.7971], ["O", 0.6993, 0.5357, 0.4798], ["O", 0.8392, 0.8098, 0.2008], ["O", 0.6258, 0.0113, 0.5709], ["O", 0.9858, 0.0534, 0.827], ["Hf", 0.3022, 0.7174, 0.0535], ["O", 0.9703, 0.7439, 0.7785], ["O", 0.1448, 0.2564, 0.3212], ["Hf", 0.2418, 0.1915, 0.4472], ["O", 0.5015, 0.0731, 0.1667], ["O", 0.038, 0.8991, 0.2534], ["O", 0.3418, 0.9388, 0.5693], ["O", 0.4018, 0.3133, 0.0999], ["O", 0.181, 0.5774, 0.4909], ["Al", 0.7013, 0.7486, 0.1749], ["O", 0.3923, 0.1507, 0.5896], ["O", 0.7655, 0.7146, 0.6602], ["O", 0.2131, 0.1365, 0.8522], ["O", 0.4967, 0.9386, 0.7426], ["Hf", 0.4472, 0.9006, 0.2025], ["O", 0.9836, 0.2081, 0.1742], ["O", 0.3923, 0.1883, 0.3595], ["Hf", 0.6588, 0.3763, 0.4544], ["O", 0.329, 0.7517, 0.8815], ["O", 0.5696, 0.4042, 0.2984], ["O", 0.5893, 0.7777, 0.5124], ["O", 0.1763, 0.7071, 0.1853], ["O", 0.6571, 0.2249, 0.1476], ["O", 0.7915, 0.0408, 0.2388], ["O", 0.2187, 0.9308, 0.7927]]}, "structure_after_r2scan": {"lattice_angstrom": [[11.573, 0.029, 0.006], [0.029, 11.639, 0.123], [0.006, 0.123, 11.429]], "sites_fractional": [["O", 0.6147, 0.1706, 0.3782], ["O", 0.8442, 0.0642, 0.4396], ["O", 0.956, 0.6354, 0.5763], ["O", 0.2689, 0.3275, 0.5516], ["Hf", 0.313, 0.4875, 0.4815], ["Hf", 0.1718, 0.9378, 0.5216], ["Al", 0.6305, 0.645, 0.9131], ["Hf", 0.821, 0.2797, 0.1131], ["O", 0.2104, 0.5609, 0.0156], ["O", 0.9113, 0.4379, 0.157], ["O", 0.997, 0.9063, 0.479], ["Hf", 0.5177, 0.899, 0.9132], ["O", 0.8478, 0.4305, 0.6894], ["O", 0.1211, 0.4713, 0.2231], ["Al", 0.7636, 0.1529, 0.3427], ["Hf", 0.8779, 0.9119, 0.3435], ["Al", 0.6924, 0.687, 0.4497], ["O", 0.0711, 0.3256, 0.7866], ["O", 0.3093, 0.3763, 0.8299], ["Hf", 0.0791, 0.1685, 0.7362], ["O", 0.6222, 0.8843, 0.1561], ["Hf", 0.207, 0.9815, 0.9696], ["O", 0.4656, 0.7922, 0.0442], ["Hf", 0.3223, 0.2387, 0.95], ["O", 0.0229, 0.6655, 0.3357], ["O", 0.8102, 0.9362, 0.6958], ["Hf", 0.4875, 0.5762, 0.2787], ["O", 0.6445, 0.6741, 0.2967], ["O", 0.398, 0.5744, 0.1272], ["O", 0.4702, 0.9346, 0.3713], ["O", 0.2311, 0.8116, 0.4139], ["O", 0.3474, 0.4478, 0.3091], ["O", 0.697, 0.6514, 0.0587], ["Hf", 0.3741, 0.6128, 0.7633], ["O", 0.7587, 0.585, 0.8633], ["O", 0.3842, 0.4893, 0.6449], ["O", 0.7775, 0.1689, 0.7603], ["O", 0.2874, 0.8942, 0.1136], ["O", 0.4305, 0.196, 0.807], ["Hf", 0.4964, 0.0684, 0.4715], ["Hf", 0.6489, 0.8436, 0.6689], ["Hf", 0.3545, 0.0381, 0.7372], ["O", 0.4201, 0.7466, 0.2766], ["Hf", 0.7849, 0.0872, 0.6002], ["O", 0.947, 0.1881, 0.6236], ["O", 0.9774, 0.4361, 0.4318], ["O", 0.8031, 0.797, 0.4506], ["O", 0.9755, 0.5202, 0.8891], ["Hf", 0.6691, 0.0508, 0.1072], ["O", 0.1768, 0.0448, 0.3699], ["Hf", 0.275, 0.4439, 0.1383], ["Hf", 0.5034, 0.2489, 0.233], ["Hf", 0.8314, 0.0369, 0.8782], ["O", 0.9627, 0.6594, 0.0874], ["O", 0.1212, 0.8158, 0.9687], ["O", 0.5293, 0.3495, 0.5542], ["O", 0.1912, 0.5919, 0.7741], ["O", 0.8138, 0.1323, 0.0191], ["Hf", 0.8499, 0.5379, 0.0134], ["Al", 0.0288, 0.5709, 0.4625], ["O", 0.377, 0.7277, 0.6369], ["Hf", 0.9747, 0.8408, 0.0771], ["O", 0.7751, 0.3867, 0.9926], ["Hf", 0.4059, 0.3162, 0.6742], ["O", 0.857, 0.8908, 0.9706], ["O", 0.7494, 0.2581, 0.5511], ["O", 0.3842, 0.0086, 0.9258], ["O", 0.5062, 0.5795, 0.8667], ["Hf", 0.1149, 0.0974, 0.2009], ["O", 0.0569, 0.0026, 0.0664], ["O", 0.1791, 0.1001, 0.6013], ["O", 0.4356, 0.6069, 0.4416], ["Hf", 0.9287, 0.8011, 0.612], ["Hf", 0.407, 0.7844, 0.4706], ["O", 0.1917, 0.343, 0.016], ["O", 0.2399, 0.1251, 0.0858], ["Al", 0.8418, 0.2889, 0.6748], ["O", 0.1096, 0.8206, 0.635], ["O", 0.6213, 0.7797, 0.8358], ["O", 0.6474, 0.0055, 0.9377], ["O", 0.8164, 0.2901, 0.3083], ["Hf", 0.1439, 0.4523, 0.8772], ["Al", 0.0584, 0.6053, 0.1929], ["Hf", 0.8779, 0.5829, 0.7403], ["Al", 0.1265, 0.7802, 0.3108], ["Hf", 0.0005, 0.3543, 0.2902], ["Hf", 0.1469, 0.7641, 0.7985], ["O", 0.6996, 0.539, 0.4793], ["O", 0.8367, 0.8125, 0.2028], ["O", 0.6319, 0.0087, 0.5689], ["O", 0.9929, 0.0584, 0.8326], ["Hf", 0.3013, 0.7146, 0.0553], ["O", 0.9719, 0.738, 0.78], ["O", 0.1499, 0.2588, 0.3205], ["Hf", 0.2445, 0.1906, 0.4476], ["O", 0.5013, 0.0742, 0.1637], ["O", 0.0359, 0.8961, 0.2546], ["O", 0.3494, 0.948, 0.5559], ["O", 0.4016, 0.3118, 0.1024], ["O", 0.1759, 0.5712, 0.4894], ["Al", 0.701, 0.7521, 0.1732], ["O", 0.4016, 0.1516, 0.5937], ["O", 0.7689, 0.7167, 0.6619], ["O", 0.2185, 0.1351, 0.8513], ["O", 0.4968, 0.9345, 0.7398], ["Hf", 0.4463, 0.9, 0.1953], ["O", 0.9837, 0.2073, 0.1786], ["O", 0.3932, 0.1797, 0.3597], ["Hf", 0.6624, 0.3805, 0.4541], ["O", 0.3154, 0.7382, 0.8812], ["O", 0.5716, 0.4049, 0.2979], ["O", 0.5829, 0.7715, 0.5237], ["O", 0.1735, 0.7075, 0.1865], ["O", 0.6574, 0.225, 0.1503], ["O", 0.7832, 0.0391, 0.2419], ["O", 0.2223, 0.9295, 0.791]]}, "run_times": ["r²SCAN and HSE06 on the channel's crystal in our DFT code (8 atoms): 28 s on 16 vCPUs (AMD EPYC).", "melt, quench and vibrations of the glass with PET-MAD, 6 runs (116 atoms): 1,861 to 2,797 s each on 4 vCPUs (AMD EPYC).", "r²SCAN relaxation of the glass in our DFT code, 6 runs (116 atoms): 190 to 754 s each on 16 vCPUs (AMD EPYC, Intel Xeon).", "levels of the glass in our DFT code, once with HSE06 and twice with dielectric-dependent PBE0, 6 runs (116 atoms): 586 to 992 s each on 16 vCPUs (AMD EPYC, Intel Xeon).", "melt and quench of the insulator on the channel with PET-MAD, 10 runs (245 atoms): 903 to 2,531 s each on 16 vCPUs (AMD EPYC, Intel Xeon).", "r²SCAN relaxation of the stack in our DFT code, 10 runs (245 atoms): 271 to 1,148 s each on 16 vCPUs (AMD EPYC, Intel Xeon)."]}